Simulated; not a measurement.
{"formula": "Mn3Si", "space_group": "Fm-3m", "property": "relaxed structure and ground state", "method": {"name": "rVV10", "program": "VASP 6.6.1", "in_general": "The crystal is relaxed with density functional theory in VASP, a plane-wave PAW code, using rVV10, a nonlocal van der Waals functional, with spin. DFT starts from a learned potential's guess (PET-MAD or PET-OMat) where that lies near the starting structure, and from the starting structure too where the guess goes far. A few collinear magnetic orders are tried wherever a moment survives, and the relaxation keeps the starting symmetry unless such an order lowers it. All this is at 0 K, for perfectly ordered crystals, without zero-point energy, spin–orbit coupling or a Hubbard U. VASP gives the energies, forces and stresses, and our own optimiser moves the atoms and the cell, with the stress corrected for the finite cutoff.", "caveats": ["This functional's exchange is a GGA's, which makes a magnetic insulator's gap far too narrow, or closes it. In our test rev-vdW-DF2 gave NiCl₂ 1.0 eV, where HSE06 gave 4.2."]}, "notes": ["This functional's exchange is a GGA's, which makes a magnetic insulator's gap far too narrow, or closes it. In our test rev-vdW-DF2 gave NiCl₂ 1.0 eV, where HSE06 gave 4.2."], "values": {"volume_Å3_per_atom": 11.18, "density_g_per_cm3": 7.16, "formation_energy_eV_per_atom": -0.301, "band_gap_eV": 0.0, "magnetic_order": "antiferromagnetic", "net_spin_moment_μB_per_formula_unit": 0.0, "largest_atomic_spin_moment_μB": 1.99}, "structure": {"cell": {"a": 5.634}, "sites": [["Mn", "4a", 0, 0, 0], ["Mn", "8c", 0.25, 0.25, 0.25], ["Si", "4b", 0.5, 0.5, 0.5]], "relaxed_in": "rVV10", "starting_structure": "a measured one from the Crystallography Open Database", "before_relaxation": {"space_group": "Fm-3m", "cell": {"a": 5.722}, "sites": [["Mn", "4a", 0, 0, 0], ["Mn", "8c", 0.25, 0.25, 0.25], ["Si", "4b", 0.5, 0.5, 0.5]]}}, "measured": ["Measured at an unlisted temperature: a = 5.722 Å (Acta Chemica Scandinavica, 1960; COD 9015794). The relaxed volume is 4.5% smaller."], "notes_on_the_results": {"notes": ["Relaxed Mn₃Si: space group Fm-3m, 4 atoms in the primitive cell, 11.18 Å³ per atom, 7.16 g/cm³", "Neighbours: Mn1 has 8 Mn at 2.44 Å and 6 Si at 2.82 Å. Mn2 has 4 Si at 2.44 Å and 10 Mn (4 at 2.44 and 6 at 2.82 Å). Si has 14 Mn (8 at 2.44 and 6 at 2.82 Å). The shortest Si–Si distance is 3.98 Å.", "Formation energy: −0.301 eV per atom, from antiferromagnetic γ-Mn (space group I4/mmm, not its usual form) and Si (space group Fd-3m).", "Magnetism: antiferromagnetic, with no net moment. Spins are opposed in half of the Mn1–Mn1 pairs at 3.98 Å and in all at 5.63 Å. The spins form alternating (111) layers, 3.3 Å apart. The moments within atomic spheres, whose radii are about 0.4 of each atom's shortest bond and so grow with it, are Mn1 ±1.99, Mn2 ±0.21 μB.", "This is the lowest state found from 13 collinear starts. On the structure relaxed from parallel spins, rougher runs with fewer k-points give the states these energies in meV per magnetic atom, by the share of Mn1–Mn1 pairs that are opposed: this order (half at 4.00 Å), −12.4; parallel on Mn1 with Mn2 opposed, 0; 2/3 at 4.00 Å, +9.8; no moments, +416. With each relaxed and with the full k-points, this state lies 14.6 meV per magnetic atom below the state whose large Mn spins are parallel. The atoms that count as magnetic here are 1/3 of the Mn.", "Band gap (rVV10): none, so it is a metal. The density of states at the Fermi level, averaged over about 0.1 eV, is 1.06 per eV per atom."]}, "run_times": {"this_calculation": ["VASP, rVV10 single point, 16 runs: from 22 s (4 atoms, 5×5×5 k-mesh, spin-polarised, light settings) to 42 min (8 atoms, 256 k-points, spin-polarised, light settings) on 16 vCPUs, summing to 65 min.", "The learned potential PET-OMat, finite-difference Hessian to precondition DFT's relaxation, 3 runs: from 8 s to 11 s (both of those: 4 atoms) on 4 vCPUs (AMD EPYC), summing to 27 s.", "VASP, rVV10 relaxation, 4 runs (spin-polarised, 3 steps): from 2.7 min (4 atoms, 13×13×13 k-mesh) to 11 min (4 atoms, 432 k-points) on 16 vCPUs, summing to 21 min.", "VASP, rVV10 single point with band energies (8 atoms, 1,372 k-points, bands at 150 k-points, spin-polarised): 5.9 min on 16 vCPUs (Intel Xeon).", "Together these used 24 vCPU-hours."]}}